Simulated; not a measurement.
{"formula": "NbFeGe", "space_group": "Amm2", "property": "electric field gradients and quadrupole couplings", "method": {"name": "r²SCAN", "program": "dft", "known_error": "In our tests on 74 crystals, none a known magnet or with a U, 83 quadrupole couplings lay typically 10% from the measured ones, but small ones can be far off, and in four salts with nearly degenerate d orbitals Fe's Mössbauer splittings were mostly 1.6 to 3 times too large."}, "notes": ["The gradients are for atoms at rest. Vzz is the tensor's principal value of largest size. A coupling is the size of eQVzz/h, for the isotope's tabulated quadrupole moment Q (Stone, IAEA, INDC(NDS)-0833, 2021). A site's number counts its element's sites in the structure's order.", "The gradients are those of the magnetic state, whose order, uneven filling of the orbitals or slight distortion can give a site a gradient or an asymmetry that the structure's symmetry forbids. Where it makes a site's atoms differ, the largest is given. An NQR line leaves out the hyperfine field of that order, which would split it.", "The remaining notes are on the crystal's structure and ground state.", "r²SCAN puts the magnetic metals Cr, Fe and Co too low in energy beside many of their compounds, so one that has been made can seem unstable, most of all where that element is among its competing phases.", "r²SCAN can give a metal moments that are too large, or that the real one lacks, and can choose the wrong order."], "caution": "Some of these results are doubtful; see the notes after them.", "values": {"sites": {"Nb1": {"Vzz_1e21_V_per_m2": 1.81, "asymmetry": 0.29, "Vzz_axis": "along b", "isotope": "93Nb", "quadrupole_coupling_size_MHz": 14.0, "highest_NQR_line_MHz": 2.31}, "Nb2": {"Vzz_1e21_V_per_m2": 2.82, "asymmetry": 0.48, "Vzz_axis": "at 46° to its shortest bond (to Ge)", "isotope": "93Nb", "quadrupole_coupling_size_MHz": 21.8, "highest_NQR_line_MHz": 3.57}, "Fe1": {"Vzz_1e21_V_per_m2": -1.01, "asymmetry": 0.49}, "Fe2": {"Vzz_1e21_V_per_m2": -0.71, "asymmetry": 0.97}, "Ge1": {"Vzz_1e21_V_per_m2": -0.68, "asymmetry": 0.62, "isotope": "73Ge", "quadrupole_coupling_size_MHz": 3.21, "highest_NQR_line_MHz": 0.518}, "Ge2": {"Vzz_1e21_V_per_m2": 0.94, "asymmetry": 0.72, "isotope": "73Ge", "quadrupole_coupling_size_MHz": 4.47, "highest_NQR_line_MHz": 0.712}}}, "structure": {"cell": {"a": 3.553, "b": 11.305, "c": 6.566}, "sites": [["Nb", "2a", 0, 0, 0], ["Nb", "4d", 0, 0.204, 0.3844], ["Fe", "2b", 0.5, 0, 0.3408], ["Fe", "4e", 0.5, 0.129, 0.714], ["Ge", "2a", 0, 0, 0.5929], ["Ge", "4e", 0.5, 0.1654, 0.0888]], "relaxed_in": "r²SCAN", "starting_structure": "a calculated one from the Materials Project"}, "ground_state": {"method": "r²SCAN", "program": "dft", "energy_above_hull_meV_per_atom": 19, "magnetic_order": "antiferromagnetic"}, "notes_on_the_results": {"notes": ["By Löwdin's projections, Nb1's d orbitals hold 4.48 electrons, and dxy + dx²−y² − (dxz + dyz)/2 − dz² is +0.03, with z along the axis of Vzz; Nb2's d orbitals hold 4.47 electrons, and dxy + dx²−y² − (dxz + dyz)/2 − dz² is +0.06, with z along the axis of Vzz. These counts move charge from anions to cations, so they compare only between sites with like neighbours, and to about 0.03 electron. A positive imbalance makes Vzz more positive, but uneven p orbitals, which aren't counted, often outweigh it.", "At Fe1, Fe2, Ge1 and Ge2, a coarser mesh of k-points may change the gradient by up to a quarter, or by 0.04 × 10²¹ V/m² where it is small.", "Where the asymmetry is near 1, Vzz's sign and axis say little.", "The remaining notes are on the crystal's structure and ground state.", "The crystal's structure is within 0.1 Å of space group P-62m.", "The crystal's relaxation began in space group Ima2 with 18 atoms in the primitive cell, and ended within 0.03 Å of the higher symmetry of space group Amm2.", "The crystal lies 19 meV per atom above another structure of this formula, one from our own calculations in space group P4/nmm."]}, "run_times": {"this_property": ["r²SCAN single point with electric field gradients, 2 runs (36 atoms, spin-polarised): 1.9 min (108 k-points) and 2.7 min (192 k-points) on 16 vCPUs (AMD EPYC).", "r²SCAN single point (36 atoms, 180 k-points, spin-polarised): 3.5 min on 16 vCPUs (AMD EPYC).", "Together these used 2.2 vCPU-hours."]}}